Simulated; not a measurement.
{"series": "on amorphous SiO₂ with 4.1 OH per nm²: SiH₂(NEt₂)₂ loses one NEt₂ after another, the first as it arrives from the gas", "what_changes": "the number of ligands already lost", "about": "These values are gathered from the members' own records, and the series may have further members that aren't given here. A pair of members is compared in the methods that have both. The methods disagree on it if two put it in opposite orders, each by more than any stated margin, and it's otherwise too close to tell if one is within that margin. Signs are counted likewise. A percentage is null where the mean size is within the margin. Agreement between methods doesn't show that they're right.", "quantities": [{"quantity": "the barrier from the lowest earlier minimum on the surface to the saddle, in eV", "methods_and_checks": [{"for": ["0"], "about": "Plane-wave PAW DFT on slabs in the DFT code, with no zero-point terms. A learned potential proposed the structures, r²SCAN+rVV10 converged them, and any other method is a single point on those. This sort of step missed our check against measurements. Against 4 measured apparent activation energies, of silanes with silica's OH and of water with Al–CH₃, with zero-point terms added, r²SCAN+rVV10 was off by 0.27 eV on average (31% of their mean size), and too low in 2. On the same structures the error was 0.26 eV (30%) in HSE06-D3(BJ), 0.28 eV (33%) in rev-vdW-DF2, 0.48 eV (56%) in RPBE. Of 5 differences over 0.3 eV between those cases, r²SCAN+rVV10 had the right sign in 3, and was off by 0.45 eV (55%) on average. One reference was measured in supercritical CO₂, and one is our slope through two measured rates. No barrier of a metal precursor, or on a nitride, was checked. As a rough test of energies, one molecule's ligand exchanges in r²SCAN+rVV10 released this share of a whole cycle's measured heat, which includes the film's condensation: 72% for Al₂O₃. RPBE has no dispersion term, so can put a state that dispersion binds, as it does a large adsorbed molecule, far too high. The methods' agreement is therefore also counted without it."}, {"for": ["1"], "about": "Plane-wave PAW DFT on slabs in the DFT code, with no zero-point terms. A learned potential proposed the structures, r²SCAN+rVV10 converged them, and any other method is a single point on those. This sort of step missed our check against measurements. Against 4 measured apparent activation energies, of silanes with silica's OH and of water with Al–CH₃, with zero-point terms added, r²SCAN+rVV10 was off by 0.27 eV on average (31% of their mean size), and too low in 2. On the same structures the error was 0.26 eV (30%) in HSE06-D3(BJ), 0.28 eV (33%) in rev-vdW-DF2, 0.48 eV (56%) in RPBE. Of 5 differences over 0.3 eV between those cases, r²SCAN+rVV10 had the right sign in 3, and was off by 0.45 eV (55%) on average. One reference was measured in supercritical CO₂, and one is our slope through two measured rates. No barrier of a metal precursor, or on a nitride, was checked. As a rough test of energies, one molecule's ligand exchanges in r²SCAN+rVV10 released this share of a whole cycle's measured heat, which includes the film's condensation: 72% for Al₂O₃. RPBE has no dispersion term, so can put a state that dispersion binds, as it does a large adsorbed molecule, far too high. The methods' agreement is therefore also counted without it. A value “on a cluster” is a hybrid's on the slab, corrected to the named method on a cluster that is cut from it, and so isn't independent of that hybrid's."}], "members": [{"member": "0", "note": "Its own record lists a doubt. It lies at whichever site of one amorphous patch its own search chose, so a difference from another member can be that of their sites.", "r²SCAN+rVV10": 0.17, "HSE06-D3(BJ)": 0.27, "rev-vdW-DF2": 0.19, "RPBE": 0.3, "ωB97M-V": 0.22}, {"member": "1", "note": "Its own record lists a doubt. Its step draws two distant sites together, and its energies may be far lower at a closer pair. Its first exchange was kept to paired silanols, and so may be at another site than that exchange's own record has. It lies at whichever site of one amorphous patch its own search chose, so a difference from another member can be that of their sites.", "r²SCAN+rVV10": 0.5, "CCSD(T) on a cluster": 0.57, "HSE06-D3(BJ)": 0.61, "rev-vdW-DF2": 0.52, "RPBE": 0.53, "ωB97M-V": 0.54}], "agreement": {"margin": 0.03, "all methods but RPBE and CCSD(T) on a cluster": {"on_each_member's_sign": {"agree": 2, "disagree": 0}, "on_each_pair's_order": {"agree": 1, "disagree": 0}}, "all methods": {"on_each_member's_sign": {"agree": 2, "disagree": 0}, "on_each_pair's_order": {"agree": 1, "disagree": 0}}, "HSE06-D3(BJ) against r²SCAN+rVV10": {"on_each_member's_sign": {"agree": 2, "disagree": 0}, "on_each_pair's_order": {"agree": 1, "disagree": 0}, "mean_difference": 0.105, "mean_absolute_difference_as_percent_of_the_mean_size": 31.3, "mean_absolute_difference_in_changes_between_members_as_percent_of_their_mean_size": 3.0}, "rev-vdW-DF2 against r²SCAN+rVV10": {"on_each_member's_sign": {"agree": 2, "disagree": 0}, "on_each_pair's_order": {"agree": 1, "disagree": 0}, "mean_difference": 0.02, "mean_absolute_difference_as_percent_of_the_mean_size": 6.0, "mean_absolute_difference_in_changes_between_members_as_percent_of_their_mean_size": 0.0}, "ωB97M-V against r²SCAN+rVV10": {"on_each_member's_sign": {"agree": 2, "disagree": 0}, "on_each_pair's_order": {"agree": 1, "disagree": 0}, "mean_difference": 0.045, "mean_absolute_difference_as_percent_of_the_mean_size": 13.4, "mean_absolute_difference_in_changes_between_members_as_percent_of_their_mean_size": 3.0}, "RPBE against r²SCAN+rVV10": {"on_each_member's_sign": {"agree": 2, "disagree": 0}, "on_each_pair's_order": {"agree": 1, "disagree": 0}, "mean_difference": 0.08, "mean_absolute_difference_as_percent_of_the_mean_size": 23.9, "mean_absolute_difference_in_changes_between_members_as_percent_of_their_mean_size": 30.3}}}, {"quantity": "the largest rise on the whole way from the reactants to the products, any desorption included, in eV", "methods_and_checks": [{"for": ["0"], "about": "Plane-wave PAW DFT on slabs in the DFT code, with no zero-point terms. A learned potential proposed the structures, r²SCAN+rVV10 converged them, and any other method is a single point on those. This sort of step missed our check against measurements. Against 4 measured apparent activation energies, of silanes with silica's OH and of water with Al–CH₃, with zero-point terms added, r²SCAN+rVV10 was off by 0.27 eV on average (31% of their mean size), and too low in 2. On the same structures the error was 0.26 eV (30%) in HSE06-D3(BJ), 0.28 eV (33%) in rev-vdW-DF2, 0.48 eV (56%) in RPBE. Of 5 differences over 0.3 eV between those cases, r²SCAN+rVV10 had the right sign in 3, and was off by 0.45 eV (55%) on average. One reference was measured in supercritical CO₂, and one is our slope through two measured rates. No barrier of a metal precursor, or on a nitride, was checked. As a rough test of energies, one molecule's ligand exchanges in r²SCAN+rVV10 released this share of a whole cycle's measured heat, which includes the film's condensation: 72% for Al₂O₃. RPBE has no dispersion term, so can put a state that dispersion binds, as it does a large adsorbed molecule, far too high. The methods' agreement is therefore also counted without it."}, {"for": ["1"], "about": "Plane-wave PAW DFT on slabs in the DFT code, with no zero-point terms. A learned potential proposed the structures, r²SCAN+rVV10 converged them, and any other method is a single point on those. This sort of step missed our check against measurements. Against 4 measured apparent activation energies, of silanes with silica's OH and of water with Al–CH₃, with zero-point terms added, r²SCAN+rVV10 was off by 0.27 eV on average (31% of their mean size), and too low in 2. On the same structures the error was 0.26 eV (30%) in HSE06-D3(BJ), 0.28 eV (33%) in rev-vdW-DF2, 0.48 eV (56%) in RPBE. Of 5 differences over 0.3 eV between those cases, r²SCAN+rVV10 had the right sign in 3, and was off by 0.45 eV (55%) on average. One reference was measured in supercritical CO₂, and one is our slope through two measured rates. No barrier of a metal precursor, or on a nitride, was checked. As a rough test of energies, one molecule's ligand exchanges in r²SCAN+rVV10 released this share of a whole cycle's measured heat, which includes the film's condensation: 72% for Al₂O₃. RPBE has no dispersion term, so can put a state that dispersion binds, as it does a large adsorbed molecule, far too high. The methods' agreement is therefore also counted without it. A value “on a cluster” is a hybrid's on the slab, corrected to the named method on a cluster that is cut from it, and so isn't independent of that hybrid's."}], "members": [{"member": "0", "note": "Its own record lists a doubt. It lies at whichever site of one amorphous patch its own search chose, so a difference from another member can be that of their sites.", "r²SCAN+rVV10": 0.17, "HSE06-D3(BJ)": 0.27, "rev-vdW-DF2": 0.19, "RPBE": 0.51, "ωB97M-V": 0.22}, {"member": "1", "note": "Its own record lists a doubt. Its step draws two distant sites together, and its energies may be far lower at a closer pair. Its first exchange was kept to paired silanols, and so may be at another site than that exchange's own record has. It lies at whichever site of one amorphous patch its own search chose, so a difference from another member can be that of their sites.", "r²SCAN+rVV10": 0.56, "CCSD(T) on a cluster": 0.59, "HSE06-D3(BJ)": 0.61, "rev-vdW-DF2": 0.52, "RPBE": 0.53, "ωB97M-V": 0.62}], "agreement": {"margin": 0.03, "all methods but RPBE and CCSD(T) on a cluster": {"on_each_member's_sign": {"agree": 2, "disagree": 0}, "on_each_pair's_order": {"agree": 1, "disagree": 0}}, "all methods": {"on_each_member's_sign": {"agree": 2, "disagree": 0}, "on_each_pair's_order": {"agree": 0, "disagree": 0, "too_close_to_tell": 1}}, "HSE06-D3(BJ) against r²SCAN+rVV10": {"on_each_member's_sign": {"agree": 2, "disagree": 0}, "on_each_pair's_order": {"agree": 1, "disagree": 0}, "mean_difference": 0.075, "mean_absolute_difference_as_percent_of_the_mean_size": 20.5, "mean_absolute_difference_in_changes_between_members_as_percent_of_their_mean_size": 12.8}, "rev-vdW-DF2 against r²SCAN+rVV10": {"on_each_member's_sign": {"agree": 2, "disagree": 0}, "on_each_pair's_order": {"agree": 1, "disagree": 0}, "mean_difference": -0.01, "mean_absolute_difference_as_percent_of_the_mean_size": 8.2, "mean_absolute_difference_in_changes_between_members_as_percent_of_their_mean_size": 15.4}, "ωB97M-V against r²SCAN+rVV10": {"on_each_member's_sign": {"agree": 2, "disagree": 0}, "on_each_pair's_order": {"agree": 1, "disagree": 0}, "mean_difference": 0.055, "mean_absolute_difference_as_percent_of_the_mean_size": 15.1, "mean_absolute_difference_in_changes_between_members_as_percent_of_their_mean_size": 2.6}, "RPBE against r²SCAN+rVV10": {"on_each_member's_sign": {"agree": 2, "disagree": 0}, "on_each_pair's_order": {"agree": 0, "disagree": 0, "too_close_to_tell": 1}, "mean_difference": 0.155, "mean_absolute_difference_as_percent_of_the_mean_size": 50.7, "mean_absolute_difference_in_changes_between_members_as_percent_of_their_mean_size": 94.9}}}, {"quantity": "the reaction energy, in eV", "methods_and_checks": [{"for": ["0"], "about": "Plane-wave PAW DFT on slabs in the DFT code, with no zero-point terms. A learned potential proposed the structures, r²SCAN+rVV10 converged them, and any other method is a single point on those. This sort of step missed our check against measurements. Against 4 measured apparent activation energies, of silanes with silica's OH and of water with Al–CH₃, with zero-point terms added, r²SCAN+rVV10 was off by 0.27 eV on average (31% of their mean size), and too low in 2. On the same structures the error was 0.26 eV (30%) in HSE06-D3(BJ), 0.28 eV (33%) in rev-vdW-DF2, 0.48 eV (56%) in RPBE. Of 5 differences over 0.3 eV between those cases, r²SCAN+rVV10 had the right sign in 3, and was off by 0.45 eV (55%) on average. One reference was measured in supercritical CO₂, and one is our slope through two measured rates. No barrier of a metal precursor, or on a nitride, was checked. As a rough test of energies, one molecule's ligand exchanges in r²SCAN+rVV10 released this share of a whole cycle's measured heat, which includes the film's condensation: 72% for Al₂O₃. RPBE has no dispersion term, so can put a state that dispersion binds, as it does a large adsorbed molecule, far too high. The methods' agreement is therefore also counted without it."}, {"for": ["1"], "about": "Plane-wave PAW DFT on slabs in the DFT code, with no zero-point terms. A learned potential proposed the structures, r²SCAN+rVV10 converged them, and any other method is a single point on those. This sort of step missed our check against measurements. Against 4 measured apparent activation energies, of silanes with silica's OH and of water with Al–CH₃, with zero-point terms added, r²SCAN+rVV10 was off by 0.27 eV on average (31% of their mean size), and too low in 2. On the same structures the error was 0.26 eV (30%) in HSE06-D3(BJ), 0.28 eV (33%) in rev-vdW-DF2, 0.48 eV (56%) in RPBE. Of 5 differences over 0.3 eV between those cases, r²SCAN+rVV10 had the right sign in 3, and was off by 0.45 eV (55%) on average. One reference was measured in supercritical CO₂, and one is our slope through two measured rates. No barrier of a metal precursor, or on a nitride, was checked. As a rough test of energies, one molecule's ligand exchanges in r²SCAN+rVV10 released this share of a whole cycle's measured heat, which includes the film's condensation: 72% for Al₂O₃. RPBE has no dispersion term, so can put a state that dispersion binds, as it does a large adsorbed molecule, far too high. The methods' agreement is therefore also counted without it. A value “on a cluster” is a hybrid's on the slab, corrected to the named method on a cluster that is cut from it, and so isn't independent of that hybrid's."}], "members": [{"member": "0", "note": "Its own record lists a doubt. It lies at whichever site of one amorphous patch its own search chose, so a difference from another member can be that of their sites.", "r²SCAN+rVV10": -1.38, "HSE06-D3(BJ)": -1.4, "rev-vdW-DF2": -1.3, "RPBE": -0.69, "ωB97M-V": -1.33}, {"member": "1", "note": "Its own record lists a doubt. Its step draws two distant sites together, and its energies may be far lower at a closer pair. Its first exchange was kept to paired silanols, and so may be at another site than that exchange's own record has. It lies at whichever site of one amorphous patch its own search chose, so a difference from another member can be that of their sites.", "r²SCAN+rVV10": 0.11, "HSE06-D3(BJ)": 0.2, "rev-vdW-DF2": 0.14, "RPBE": -1.01, "ωB97M-V": 0.18}], "agreement": {"margin": 0.03, "all methods but RPBE": {"on_each_member's_sign": {"agree": 2, "disagree": 0}, "on_each_pair's_order": {"agree": 1, "disagree": 0}}, "all methods": {"on_each_member's_sign": {"agree": 1, "disagree": 1}, "on_each_pair's_order": {"agree": 0, "disagree": 1}}, "HSE06-D3(BJ) against r²SCAN+rVV10": {"on_each_member's_sign": {"agree": 2, "disagree": 0}, "on_each_pair's_order": {"agree": 1, "disagree": 0}, "mean_difference": 0.035, "mean_absolute_difference_as_percent_of_the_mean_size": 7.4, "mean_absolute_difference_in_changes_between_members_as_percent_of_their_mean_size": 7.4}, "rev-vdW-DF2 against r²SCAN+rVV10": {"on_each_member's_sign": {"agree": 2, "disagree": 0}, "on_each_pair's_order": {"agree": 1, "disagree": 0}, "mean_difference": 0.055, "mean_absolute_difference_as_percent_of_the_mean_size": 7.4, "mean_absolute_difference_in_changes_between_members_as_percent_of_their_mean_size": 3.4}, "ωB97M-V against r²SCAN+rVV10": {"on_each_member's_sign": {"agree": 2, "disagree": 0}, "on_each_pair's_order": {"agree": 1, "disagree": 0}, "mean_difference": 0.06, "mean_absolute_difference_as_percent_of_the_mean_size": 8.1, "mean_absolute_difference_in_changes_between_members_as_percent_of_their_mean_size": 1.3}, "RPBE against r²SCAN+rVV10": {"on_each_member's_sign": {"agree": 1, "disagree": 1}, "on_each_pair's_order": {"agree": 0, "disagree": 1}, "mean_difference": -0.215, "mean_absolute_difference_as_percent_of_the_mean_size": 121.5, "mean_absolute_difference_in_changes_between_members_as_percent_of_their_mean_size": 121.5}}}]}